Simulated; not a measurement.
{"formula": "LiInSnF6", "space_group": "P-31c", "property": "orbital make-up of the electronic states", "method": {"name": "r²SCAN, with Löwdin's projections of the states", "program": "our DFT code", "known_error": "In our tests on 61 crystals, our DFT code and VASP agreed within 0.05 eV on a centre and 1 point on a share nine times in ten, but another choice of orbitals often changes a share by 10 to 60% of itself, and typically moves a centre by 0.1 eV, or by 0.3 for an early metal's d and 0.7 for a metal's p."}, "notes": ["Our DFT code projects the states on free atoms' orbitals, made orthogonal by Löwdin's method, and our own script averages over energy, so counts and shares are approximate.", "A shell's centre is the mean energy of the middle 80% of its filled states, over all its element's atoms, and its marks are the means around their 10% and 90% points. Its count includes its share of the bonds, so a formally empty shell has one too.", "What a shell has below the lowest energy that is counted, as in the 2s bands of N, O and F, is left out, so its count can be short.", "Energies are from the valence-band top, and states are counted down to −12 eV, or −17 for In 5s and Sn 5s. A shell may have gaps between its marks, so its centre is a mean and needn't be a level. Weight in a distant band can pull a mark far out, and the centre too.", "The shares of the highest filled and the lowest empty state are means over any states that are degenerate with them. Those within 0.3 eV can differ, since a flatter band nearby can outweigh that state.", "The rest of the states lies in shells that aren't named, such as most elements' outer s, or in no orbital, as between the atoms. Most metals' empty p shells aren't projected on, so their neighbours' counts and shares take in part of that weight.", "These states are calculated without spin–orbit coupling, which would split In 5p and Sn 5p.", "The remaining notes are on the crystal's structure and ground state.", "The gap of a halide in r²SCAN is typically 25 to 35% too narrow, by our tests."], "values": {"filled_shells": {"In 5s": {"electrons_per_atom": 0.4, "centre_eV": -6.48, "lower_mark_eV": -7.0, "upper_mark_eV": -4.8}, "In 5p": {"electrons_per_atom": 0.6, "centre_eV": -4.85, "lower_mark_eV": -5.6, "upper_mark_eV": -2.7}, "Sn 5s": {"electrons_per_atom": 1.8, "centre_eV": -3.18, "lower_mark_eV": -6.9, "upper_mark_eV": -0.3}, "Sn 5p": {"electrons_per_atom": 0.6, "centre_eV": -4.63, "lower_mark_eV": -5.6, "upper_mark_eV": -3.8}, "F 2p": {"electrons_per_atom": 5.6, "centre_eV": -3.95, "lower_mark_eV": -5.6, "upper_mark_eV": -3.1}}, "shares_within_0.3_eV_of_the_valence_band_top_percent": {"Sn 5s": 50, "F 2p": 45, "In 5p": 1, "the rest": 3}, "shares_within_0.3_eV_of_the_conduction_band_bottom_percent": {"Sn 5p": 38, "In 5s": 28, "F 2p": 13, "Sn 5s": 1, "the rest": 20}, "shares_of_the_highest_filled_state_percent": {"Sn 5s": 50, "F 2p": 48, "the rest": 2}, "shares_of_the_lowest_empty_state_percent": {"Sn 5p": 39, "In 5s": 27, "F 2p": 12, "the rest": 21}}, "structure": {"cell": {"a": 5.368, "c": 10.318}, "sites": [["Li", "2c", "1/3", "2/3", 0.25], ["In", "2d", "2/3", "1/3", 0.25], ["Sn", "2b", 0, 0, 0], ["F", "12i", 0.0061, 0.3617, 0.1407]], "relaxed_in": "r²SCAN", "starting_structure": "a calculated one from the Alexandria database"}, "ground_state": {"method": "r²SCAN", "program": "our DFT code", "energy_above_hull_meV_per_atom": 57, "magnetic_order": "none"}, "run_times": {"this_property": ["Our DFT code, r²SCAN single point with density of states (18 atoms, 108 k-points, 864-point k-mesh for the density of states): 25 s on 16 vCPUs (Intel Xeon)."]}}